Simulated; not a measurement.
{"formula": "Cd2TeSe", "space_group": "I-42d", "property": "point defect", "of": {"defect": "Te vacancy"}, "method": {"name": "r²SCAN+rVV10 supercell at one k-point, searched from several starting structures in PBEsol, corrected for its size, and set against HSE06's band edges", "program": "VASP 6.6.1, with our DFT code for the band edges and the permittivity, and pydefect 0.10.1 for the correction", "known_error": "Seven anion vacancies' levels were 0.6 eV from measured ones on average; formation energies were 0.5 eV off for Schottky and Frenkel pairs, nearly all in halides, and a like calculation of neutral oxygen vacancies was 0.8 eV off."}, "notes": ["Charges from +2 to 0 were calculated, in a supercell of 48 atoms whose images lie 11.8 Å apart. There, at one mean-value k-point, away from Γ, VASP relaxed seven defect structures with PBEsol, and then, with r²SCAN+rVV10, the best at each charge that the defect held. A relaxation stops, often at its first step in the second functional, once it is predicted to gain under 4 meV more in the first or 8 meV in the second, and that gain is counted. One that runs out of steps may have up to 50 meV left. The size correction (after Kumagai and Oba) uses a static permittivity of 10.3.", "The remaining notes are on the crystal's structure and ground state.", "Without spin–orbit coupling, a narrow gap in r²SCAN+rVV10 of a compound of Sb, Te, Hg or Tl can be too wide as well as too narrow.", "With spin–orbit coupling a gap in r²SCAN+rVV10 is usually too narrow, so it needn't be nearer the real one than the gap without."], "caution": "Some of these results are doubtful; see the notes after them.", "structure": {"cell": {"a": 6.308, "c": 12.609}, "sites": [["Cd", "8d", 0.2721, 0.25, 0.125], ["Te", "4a", 0, 0, 0], ["Se", "4b", 0, 0, 0.5]], "relaxed_in": "r²SCAN+rVV10", "starting_structure": "a calculated one from the Alexandria database"}, "values": {"host_band_gap_eV": 1.47, "stable_charges": [2, 0], "further_charges_may_be_stable": true, "transition_levels": [{"charges": "+2/0", "above_valence_band_eV": 0.87, "below_conduction_band_eV": 0.59}], "formation_energy_with_fermi_level_at_valence_band_top_eV": {"+2": -0.04, "0": 1.71}, "formation_energy_with_fermi_level_in_mid_gap_eV": 1.43, "growth_for_these_energies": {"favours_the_defect": "most", "chemical_potentials_from_elements_at_0_K_eV": {"Te": -1.03}, "in_equilibrium_with": ["the phases into which the crystal would decompose, in its place", "elemental Cd", "solid CdSe from the Materials Project"]}, "opposite_growth": {"chemical_potentials_from_elements_at_0_K_eV": {"Te": 0.0}, "in_equilibrium_with": ["the phases into which the crystal would decompose, in its place", "elemental Te"], "adds_to_formation_energy_eV": 1.03}}, "ground_state": {"method": "r²SCAN+rVV10", "program": "our DFT code", "energy_above_hull_meV_per_atom": 7, "magnetic_order": "none"}, "notes_on_the_results": {"notes": ["Aligned by the mean electrostatic potential, HSE06's valence-band top lies 0.23 eV below r²SCAN+rVV10's, and its conduction-band bottom 0.21 eV above r²SCAN+rVV10's, whose gap is 1.02 eV with the supercell's settings. These values leave out spin–orbit coupling, which narrows the ground state's gap by 0.19 eV. Unless it is said below, a deep level stays put while those edges move, so its depth changes by that edge's shift.", "The level (+2/0) takes more than one electron at once (negative U), and there the charge +1 lies 0.54 eV higher by a hydrogen-like estimate.", "At a charge of +2, its 4 nearest Cd (at first 2.81 Å away) move about 0.6 Å outwards. At a charge of 0, its 4 nearest Cd (at first 2.81 Å away) move by up to 0.5 Å outwards and 0.9 Å inwards.", "These energies put the crystal 7 meV per atom above its competing phases of other formulas, which is within the functional's error, so it is taken as level with them, which narrows the chemical potentials' range or fixes them.", "No run was made at a negative charge, since the search stops where PBEsol shows no level of the defect's own for more electrons, so such a state isn't ruled out.", "With the Fermi level less than 0.02 eV above the valence-band top its energy is below zero, so it would form until it had pushed the Fermi level back."]}, "run_times": {"this_property": ["Our DFT code, r²SCAN single point, 2 runs (8 atoms): 8 s (36 k-points) and 12 s (147 k-points) on 4 vCPUs (AMD EPYC).", "Our DFT code, r²SCAN single point with band energies, 3 runs (8 atoms): from 8 s (75 k-points, bands at 4 k-points) to 13 s (36 k-points, bands at 39 k-points) on 4 vCPUs (AMD EPYC), summing to 30 s.", "Our DFT code, HSE06 single point (8 atoms, 75 k-points): 37 s on 16 vCPUs (AMD EPYC).", "Our DFT code, r²SCAN DFPT Γ-point phonons, permittivity and Born charges with their ground state (8 atoms, 5×5×5 k-mesh, 7×7×7 k-mesh for the density and further k-points of its own for the field's response): 2.1 min on 16 vCPUs (AMD EPYC).", "pydefect, finite-size charge corrections, 5 runs: 2 s each on 4 vCPUs (AMD EPYC), summing to 10 s.", "Its runs, timed or not, include those on the perfect crystal, and any on an element, but not those behind its hull of competing phases."]}}